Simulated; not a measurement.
{"formula": "SrSnSb2", "space_group": "I4/mcm", "property": "plasma frequency and Fermi velocity", "method": {"name": "r²SCAN+rVV10", "program": "The DFT code and BoltzTraP2 26.3.1", "known_error": "In our tests on 28 metals, its plasma frequencies missed the measured ones by 13% in the median and were mostly too high, most of all in the magnets Fe and FeSn, at 1.7 and 2.6 times the measured."}, "notes": ["BoltzTraP2 interpolated the bands from 550 irreducible k-points. The sums over the Fermi surface are at 300 K, without spin–orbit coupling. The plasma frequency is Drude's, unscreened. All electrons are taken to have one mean free path λ, which isn't calculated. Correlations that make electrons heavier are left out."], "structure": {"cell": {"a": 8.248, "c": 7.297}, "sites": [["Sr", "4a", 0, 0, 0.25], ["Sn", "4b", 0, 0.5, 0.25], ["Sb", "8h", 0.1907, 0.6907, 0]], "relaxed_in": "r²SCAN+rVV10", "starting_structure": "a calculated one from the Alexandria database"}, "values": {"plasma_frequency_eV": 1.76, "rms_fermi_velocity_1e5_m_per_s": 5.15, "resistivity_times_mean_free_path_1e-16_ohm_m2": 87.8, "lowest_plasma_frequency_eV": 1.74, "highest_plasma_frequency_eV": 1.76, "resistivity_times_mean_free_path_along_best_axis_1e-16_ohm_m2": 82.7, "resistivity_times_mean_free_path_along_worst_axis_1e-16_ohm_m2": 100}, "ground_state": {"method": "r²SCAN+rVV10", "program": "dft", "energy_above_hull_meV_per_atom": 20, "magnetic_order": "none"}, "notes_on_the_results": {"notes": ["The plasma frequency is 1.76 eV in the ab plane and 1.74 along c, with a root mean square of 1.76. On their own k-mesh, these sums have 0.14 states per eV and atom at the Fermi level.", "The resistivity times λ is 82.7 × 10⁻¹⁶ Ω m² in the ab plane and 100 along c, with a harmonic mean of 87.8."]}, "run_times": {"this_property": ["r²SCAN+rVV10 single point with band energies (8 atoms, 192 k-points, bands at 40 k-points): 16 s on 4 vCPUs (AMD EPYC).", "r²SCAN+rVV10 single point with band energies, 6 runs (8 atoms, 192 k-points): from 9 s (bands at 94 k-points) to 23 s (bands at 320 k-points) on 16 vCPUs (AMD EPYC), summing to 1.8 min.", "BoltzTraP2, band interpolation and Boltzmann transport, 4 runs (8 atoms): from 3 s (6 bands, 40 irreducible k-points) to 5 s (6 bands, 550 irreducible k-points) on 4 vCPUs (AMD EPYC), summing to 15 s.", "Together these used 31 vCPU-minutes."]}}